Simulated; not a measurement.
{"material": "amorphous SiO₂/largely crystalline HfO₂ with an oxide layer of 50% Gd and 50% La, at 10.9×10¹⁴ cations/cm²", "family": "thinner and thicker dipole layers between amorphous silica and largely crystalline hafnia", "design": {"dopant": "Gd", "codopant": "La", "share": 50, "cations": 12}, "added_cations_1e14_per_cm2": {"Gd": 5.44, "La": 5.44}, "method": "Learned potentials made this structure. NEP89 quenched the two films, and PET-MAD relaxed them, and then, with every mass set to 25 u, melted the middle of the stack at 5000 K, held it at 3200 K for 4.5 ps, cooled it to 1400 K in 9 ps and then to 100 K, and relaxed it. r²SCAN in VASP at 420 eV (PAW, Γ point, dipole correction) then relaxed it for up to 12 steps, towards 0.12 eV/Å. Atoms tagged 0 stayed where the potentials put them, and those tagged 2 moved as one body. A threshold shift is the vacuum step of a blank, which is the same stack with a layer of HfO₂, less this stack's. The learned potential is poor for open 4f shells, so it melted Y in place of Gd, and only the DFT relaxation tells the two apart. There Gd is trivalent, with its 4f electrons held in the core, so their levels are left out of the gap. Our DFT code has no PAW file of Eu, Gd or Yb with 4f in the core, so VASP calculated these cells. The undoped ones are our DFT code's. The blank's layer has as many cations as this one. What HSE06 adds to the blank is taken from a blank with eight. No cell was tested for whether bonds still join the silica to the hafnia.", "check_against_measurements": "At this dose the method failed its check. With La, Al and Y, mean shifts from the blank were 0.37 V off, where predicting no shift gives 0.29, though the three came out in the measured order. From the stack with no layer, which wasn't the check's zero, they were 0.20 V off. The measured values were interpolated or scaled from other doses, and the other elements and quantities are unchecked at this one. Measured with Gd alone, in other stacks: about −0.35 V from a cap of unknown dose, though +0.11 V without the gate's silicon overlayer (Caraveo-Frescas et al., Applied Physics Letters, 2012). Measured with La alone, in other stacks: −55 mV for each 10¹⁴/cm² (Suarez-Segovia et al., IEEE Electron Device Letters), and −0.35 V from a cap of unknown dose (Sato et al., VLSI Symposium 2008).", "limits": "There is no silicon channel, gate metal or fixed charge, and the layer was put at the interface by hand. The potentials have no explicit long-range electrostatics. PET-MAD's energies favour large dipoles more than r²SCAN's do, so it probably exaggerates differences between layers. The slab's free faces can set its gap. The melt's height is fixed by an assumed volume for each oxide, which the added thickness mostly repeats.", "note": "This is one small glass. Its step scatters from glass to glass by 0.6 to 1.2 V, depending on the layer, so only the mean of many is a prediction. A state's shares are of its weight inside VASP's PAW spheres, and another division would give other shares.", "zero_of_the_shifts": "The blank only adds HfO₂ to HfO₂, which should shift nothing, yet its vacuum step lies 0.41 ± 0.05 V from that of the stack with no layer, for an unknown cause. So the zero of these shifts is unsure by about that much, and those from the blank were mostly more negative than the measured ones.", "threshold_shift_of_all_cells_V": {"mean": -0.717, "standard_error": 0.077, "cells": 127, "mean_from_the_stack_with_no_layer": -0.307}, "r2SCAN": {"vacuum_step_hafnia_less_silica_eV": -1.582, "slab_gap_eV": 4.243, "highest_filled_state_shares": {"O": 0.91, "Si": 0.0, "Hf": 0.04, "La": 0.05, "Gd": 0.01}, "lowest_empty_state_shares": {"O": 0.22, "Si": 0.01, "Hf": 0.18, "La": 0.37, "Gd": 0.23}, "threshold_shift_V": -0.365, "largest_force_left_eV_per_angstrom": 0.117, "dopants": {"Gd": {"effective_coordination_number": 5.31, "oxygen_bond_angstrom": 2.299, "share_of_its_oxygens_on_Si": 0.59, "share_of_its_oxygens_on_Hf": 0.37}, "La": {"effective_coordination_number": 5.39, "oxygen_bond_angstrom": 2.43, "share_of_its_oxygens_on_Si": 0.29, "share_of_its_oxygens_on_Hf": 0.64}}, "Si_O_Si_bridges": 40, "oxygens_on_one_Si": 16, "O_O_bonds": 0}, "structure_from_the_learned_potentials": {"cell_angstrom": [10.5, 10.5, 31.0], "elements": "O O O O O Si O Si O O O O Si O Si O Si O Si O O O O Si O Si Si Si O Si O O O Si O Si Si O Si Si O O Si O O Si O Si O O O O O O O Si Si O O O O Si O O O O O O Si O O Si O O O O Hf O Hf Hf Hf Hf O O O O O O O Hf O O O O O O Hf O Hf Hf O O O O O O Hf O O O O Hf O Hf O O O Hf O Hf O O O O Hf O O O O O Hf Hf Hf O O Hf Hf O O Hf O Hf Hf Hf La O O Gd Gd O O La O O O O O La Gd O O O O O Gd O O Gd O O La Gd La La", "tags": "111010001010100110011111111010010001111111010010001100111010000001000010112111222221212221211121221211112122112121212222221122122212111112112112111111111111111111111111111111", "positions_angstrom": [[4.134, 9.256, 14.409], [2.555, 7.41, 9.687], [6.676, 7.764, 11.795], [7.817, 4.798, 8.013], [10.184, 3.585, 12.058], [1.522, 1.25, 6.262], [5.402, 3.393, 7.756], [4.64, 0.647, 6.393], [5.223, 0.806, 10.59], [2.52, 8.545, 5.442], [3.883, 4.871, 9.739], [1.077, 5.396, 6.743], [4.886, 10.342, 9.364], [9.558, 6.74, 7.974], [8.636, 4.002, 6.856], [9.327, 1.033, 9.122], [2.92, 6.028, 10.508], [3.071, 0.876, 6.148], [10.462, 2.067, 8.615], [3.704, 6.259, 11.876], [0.69, 6.835, 15.444], [7.587, 6.926, 9.561], [6.41, 0.133, 12.956], [8.92, 4.116, 13.073], [7.69, 1.483, 11.127], [9.679, 6.328, 15.004], [3.298, 0.015, 15.0], [1.106, 8.886, 6.159], [7.608, 4.801, 12.525], [4.436, 5.568, 5.761], [0.708, 10.421, 5.699], [0.643, 2.95, 9.792], [4.964, 9.688, 5.759], [10.241, 6.297, 6.554], [1.336, 2.779, 5.656], [6.224, 1.206, 11.802], [0.249, 4.254, 10.651], [10.167, 0.42, 11.485], [5.082, 8.201, 15.243], [8.864, 0.452, 10.575], [1.501, 5.24, 10.855], [9.498, 5.074, 10.055], [2.011, 4.146, 6.289], [9.142, 5.372, 16.179], [1.316, 8.785, 7.786], [4.153, 4.334, 8.24], [4.269, 4.107, 14.061], [5.995, 3.208, 6.232], [0.04, 7.7, 5.776], [4.352, 5.691, 7.382], [9.9, 5.318, 13.744], [1.798, 10.433, 14.376], [7.597, 3.036, 6.126], [9.241, 5.176, 5.887], [3.27, 10.007, 9.523], [4.093, 2.634, 13.397], [7.074, 8.282, 10.31], [9.753, 3.099, 7.598], [8.236, 9.432, 10.483], [5.626, 4.54, 5.367], [3.855, 8.33, 7.681], [4.02, 8.399, 6.051], [4.667, 7.1, 5.315], [5.421, 1.825, 5.627], [1.115, 1.322, 7.807], [5.851, 9.021, 9.498], [2.792, 3.655, 7.642], [5.012, 0.698, 7.977], [2.661, 8.774, 8.703], [3.067, 4.83, 5.247], [2.55, 2.57, 12.89], [8.626, 5.834, 8.942], [7.698, 0.191, 20.029], [8.977, 7.753, 14.684], [2.234, 2.062, 25.752], [2.323, 3.169, 21.335], [3.955, 9.517, 21.689], [5.766, 8.348, 21.915], [7.484, 8.459, 25.325], [2.232, 5.873, 24.23], [0.484, 8.46, 25.328], [0.484, 3.209, 25.327], [7.484, 6.986, 23.937], [9.231, 0.406, 22.124], [0.483, 9.711, 23.743], [0.287, 0.316, 20.027], [0.484, 1.738, 23.937], [5.735, 7.314, 25.751], [0.484, 4.461, 23.744], [5.793, 6.919, 20.444], [9.232, 9.753, 25.698], [3.992, 0.094, 19.974], [0.517, 8.079, 20.166], [3.996, 8.047, 20.217], [9.233, 2.062, 25.751], [4.077, 5.467, 20.006], [3.984, 8.459, 25.328], [7.483, 1.737, 23.937], [5.81, 1.327, 20.026], [5.733, 5.873, 24.229], [7.432, 5.483, 20.131], [2.253, 5.601, 22.08], [5.735, 5.55, 22.099], [9.271, 5.572, 22.034], [2.233, 7.313, 25.753], [9.265, 8.39, 21.931], [5.733, 0.624, 24.227], [9.234, 7.312, 25.752], [5.767, 0.382, 21.954], [9.138, 6.926, 18.401], [3.982, 4.459, 23.746], [0.523, 9.554, 21.63], [7.483, 9.71, 23.741], [2.228, 6.958, 20.481], [3.982, 9.709, 23.744], [5.574, 3.026, 21.451], [2.231, 9.754, 25.701], [2.233, 0.624, 24.228], [0.484, 6.987, 23.938], [9.234, 0.624, 24.226], [5.733, 2.063, 25.752], [5.733, 4.505, 25.703], [5.907, 0.095, 18.197], [9.178, 3.059, 21.89], [7.483, 3.209, 25.328], [3.984, 1.737, 23.938], [0.546, 5.588, 20.098], [3.983, 6.986, 23.941], [7.481, 4.46, 23.744], [2.23, 4.504, 25.704], [7.386, 4.1, 21.594], [9.234, 5.873, 24.228], [7.518, 9.466, 21.684], [9.452, 0.131, 14.2], [8.662, 2.82, 13.984], [9.244, 1.652, 15.576], [3.991, 4.276, 21.642], [9.233, 4.502, 25.701], [2.234, 0.373, 22.033], [9.224, 1.609, 20.452], [5.734, 9.755, 25.7], [0.447, 4.18, 21.546], [9.291, 6.943, 20.458], [3.984, 3.208, 25.328], [1.887, 4.454, 14.532], [6.37, 9.062, 15.814], [4.113, 1.432, 14.585], [5.642, 5.751, 12.656], [4.162, 5.686, 17.62], [3.332, 0.012, 16.631], [7.535, 8.071, 20.157], [7.767, 9.076, 17.906], [7.808, 2.323, 16.794], [4.546, 2.4, 18.864], [0.5, 2.516, 15.174], [7.535, 2.749, 19.858], [2.423, 7.057, 18.4], [5.417, 1.989, 16.746], [0.146, 9.219, 15.323], [4.135, 7.52, 16.335], [0.133, 2.975, 19.798], [2.438, 4.618, 16.678], [2.239, 8.365, 21.951], [5.393, 2.491, 12.428], [0.593, 1.43, 13.055], [5.73, 7.302, 18.419], [5.75, 4.312, 17.08], [7.356, 8.897, 13.606], [9.578, 10.364, 16.796], [5.821, 7.196, 14.221], [2.192, 1.643, 19.644], [4.207, 9.006, 18.158], [7.75, 4.521, 17.895], [0.637, 5.795, 17.706]]}, "structure_after_r2SCAN": {"cell_angstrom": [10.5, 10.5, 31.0], "elements": "O O O O O Si O Si O O O O Si O Si O Si O Si O O O O Si O Si Si Si O Si O O O Si O Si Si O Si Si O O Si O O Si O Si O O O O O O O Si Si O O O O Si O O O O O O Si O O Si O O O O Hf O Hf Hf Hf Hf O O O O O O O Hf O O O O O O Hf O Hf Hf O O O O O O Hf O O O O Hf O Hf O O O Hf O Hf O O O O Hf O O O O O Hf Hf Hf O O Hf Hf O O Hf O Hf Hf Hf La O O Gd Gd O O La O O O O O La Gd O O O O O Gd O O Gd O O La Gd La La", "tags": "111010001010100110011111111010010001111111010010001100111010000001000010112111222221212221211121221211112122112121212222221122122212111112112112111111111111111111111111111111", "positions_angstrom": [[4.268, 9.596, 14.546], [2.569, 7.429, 9.687], [6.75, 7.869, 11.838], [7.817, 4.798, 8.013], [10.238, 3.757, 12.112], [1.522, 1.25, 6.262], [5.402, 3.393, 7.756], [4.64, 0.647, 6.393], [5.18, 0.837, 10.617], [2.52, 8.545, 5.442], [3.89, 4.882, 9.73], [1.077, 5.396, 6.743], [4.882, 10.366, 9.382], [9.558, 6.74, 7.974], [8.636, 4.002, 6.856], [9.358, 1.019, 9.136], [2.957, 6.052, 10.5], [3.071, 0.876, 6.148], [10.462, 2.067, 8.615], [3.761, 6.318, 11.849], [0.897, 7.022, 15.52], [7.614, 6.959, 9.584], [6.473, 0.312, 12.963], [9.035, 4.29, 13.184], [7.636, 1.597, 11.031], [9.869, 6.534, 15.119], [3.42, 0.355, 15.114], [1.106, 8.886, 6.159], [7.7, 4.976, 12.696], [4.436, 5.568, 5.761], [0.708, 10.421, 5.699], [0.604, 2.957, 9.822], [4.964, 9.688, 5.759], [10.241, 6.297, 6.554], [1.336, 2.779, 5.656], [6.2, 1.335, 11.78], [0.271, 4.306, 10.65], [10.066, 0.551, 11.604], [5.256, 8.563, 15.351], [8.831, 0.538, 10.599], [1.528, 5.28, 10.804], [9.499, 5.088, 10.053], [2.011, 4.146, 6.289], [9.36, 5.668, 16.38], [1.316, 8.785, 7.786], [4.153, 4.334, 8.24], [4.394, 4.341, 14.117], [5.995, 3.208, 6.232], [0.04, 7.7, 5.776], [4.352, 5.691, 7.382], [10.029, 5.447, 13.905], [1.917, 10.724, 14.504], [7.597, 3.036, 6.126], [9.241, 5.176, 5.887], [3.267, 10.016, 9.515], [4.152, 2.883, 13.424], [7.101, 8.33, 10.324], [9.753, 3.099, 7.598], [8.239, 9.506, 10.504], [5.626, 4.54, 5.367], [3.855, 8.33, 7.681], [4.02, 8.399, 6.051], [4.667, 7.1, 5.315], [5.421, 1.825, 5.627], [1.115, 1.322, 7.807], [5.858, 9.051, 9.522], [2.792, 3.655, 7.642], [5.012, 0.698, 7.977], [2.661, 8.774, 8.703], [3.067, 4.83, 5.247], [2.587, 2.836, 12.998], [8.626, 5.834, 8.942], [7.928, 0.718, 20.186], [9.161, 7.944, 14.759], [2.487, 2.624, 25.896], [2.553, 3.748, 21.524], [4.199, 10.034, 21.854], [6.011, 8.89, 22.061], [7.736, 9.021, 25.47], [2.485, 6.435, 24.374], [0.736, 9.022, 25.472], [0.736, 3.771, 25.472], [7.737, 7.548, 24.082], [9.47, 0.953, 22.283], [0.736, 10.273, 23.887], [0.519, 0.85, 20.198], [0.737, 2.3, 24.082], [5.987, 7.876, 25.896], [0.737, 5.023, 23.889], [6.035, 7.442, 20.603], [9.484, 10.315, 25.843], [4.236, 0.613, 20.16], [0.759, 8.614, 20.348], [4.231, 8.551, 20.404], [9.485, 2.624, 25.895], [4.33, 5.982, 20.177], [4.237, 9.021, 25.473], [7.735, 2.298, 24.081], [6.037, 1.83, 20.168], [5.985, 6.435, 24.374], [7.66, 5.983, 20.274], [2.519, 6.169, 22.247], [5.982, 6.093, 22.257], [9.509, 6.126, 22.184], [2.486, 7.874, 25.898], [9.504, 8.94, 22.072], [5.985, 1.186, 24.371], [9.486, 7.874, 25.897], [6.019, 0.928, 22.108], [9.409, 7.459, 18.551], [4.234, 5.021, 23.89], [0.763, 10.091, 21.791], [7.736, 10.272, 23.886], [2.455, 7.493, 20.652], [4.234, 10.271, 23.888], [5.797, 3.574, 21.575], [2.484, 10.316, 25.846], [2.485, 1.186, 24.372], [0.736, 7.549, 24.083], [9.486, 1.186, 24.37], [5.986, 2.625, 25.896], [5.985, 5.067, 25.848], [6.088, 0.574, 18.336], [9.408, 3.606, 22.046], [7.736, 3.77, 25.472], [4.236, 2.299, 24.083], [0.787, 6.123, 20.279], [4.236, 7.548, 24.086], [7.734, 5.022, 23.889], [2.483, 5.066, 25.849], [7.613, 4.632, 21.748], [9.486, 6.435, 24.373], [7.757, 10.003, 21.837], [9.574, 0.349, 14.357], [8.851, 2.942, 14.047], [9.38, 1.89, 15.744], [4.235, 4.823, 21.816], [9.485, 5.064, 25.845], [2.476, 0.921, 22.196], [9.459, 2.138, 20.621], [5.986, 10.316, 25.845], [0.668, 4.717, 21.712], [9.537, 7.487, 20.61], [4.236, 3.77, 25.473], [2.011, 4.621, 14.787], [6.573, 9.398, 15.879], [4.226, 1.751, 14.668], [5.706, 5.964, 12.779], [4.369, 6.08, 17.811], [3.491, 0.416, 16.743], [7.773, 8.58, 20.333], [7.915, 9.492, 18.045], [7.956, 2.659, 16.908], [4.762, 2.894, 19.008], [0.62, 2.754, 15.404], [7.768, 3.257, 20.03], [2.631, 7.542, 18.578], [5.546, 2.399, 16.85], [0.312, 9.466, 15.472], [4.352, 7.906, 16.499], [0.36, 3.515, 19.971], [2.618, 4.945, 16.926], [2.477, 8.919, 22.106], [5.376, 2.643, 12.378], [0.589, 1.648, 13.109], [5.961, 7.797, 18.588], [5.964, 4.712, 17.189], [7.535, 9.109, 13.605], [9.73, 10.666, 16.936], [5.905, 7.515, 14.305], [2.447, 2.17, 19.882], [4.366, 9.456, 18.292], [7.934, 4.873, 18.054], [0.848, 6.24, 17.894]]}, "run_times": ["melt and quench of 2 cells with the learned potential PET-MAD, 64 runs (174 atoms): 2,532 to 4,941 s each on 4 vCPUs (AMD EPYC, Intel Xeon).", "r²SCAN relaxation in VASP, 127 runs (174 atoms): 2,236 to 8,205 s each on 16 vCPUs (AMD EPYC, Intel Xeon).", "HSE06 single point in VASP, 4 runs (174 atoms): 1,864 to 2,504 s each on 16 vCPUs (AMD EPYC, Intel Xeon)."]}